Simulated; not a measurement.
{"formula": "Rb4Ge(P2S6)2", "space_group": "C2/c", "property": "relaxed structure and ground state", "method": {"name": "PBE+D3", "program": "dft", "in_general": "The crystal is relaxed with density functional theory in a plane-wave PAW code, using PBE+D3, with spin. That is PBE, a GGA functional, with the D3(BJ) correction for dispersion forces. DFT starts from a learned potential's guess (PET-MAD or PET-OMat) where that lies near the starting structure, and from the starting structure too where the guess goes far. A few collinear magnetic orders are tried wherever a moment survives, and the relaxation keeps the starting symmetry unless such an order lowers it. All this is at 0 K, for perfectly ordered crystals, without zero-point energy, spin–orbit coupling or a Hubbard U."}, "values": {"volume_Å3_per_atom": 26.77, "density_g_per_cm3": 2.73, "formation_energy_eV_per_atom": -0.716, "band_gap_eV": 2.0, "least_direct_gap_eV": 2.02, "magnetic_order": "none"}, "structure": {"cell": {"a": 12.14, "b": 7.985, "c": 23.56, "beta": 100.1}, "sites": [["Rb", "8f", 0.0925, 0.0795, 0.1874], ["Rb", "8f", 0.1876, 0.4785, 0.5479], ["Ge", "4e", 0, 0.5316, 0.25], ["P", "8f", 0.0909, 0.2934, 0.8728], ["P", "8f", 0.1481, 0.437, 0.3843], ["S", "8f", 0.0431, 0.3001, 0.4205], ["S", "8f", 0.0712, 0.3379, 0.6804], ["S", "8f", 0.0704, 0.2115, 0.9491], ["S", "8f", 0.1436, 0.3709, 0.2936], ["S", "8f", 0.1841, 0.1627, 0.8263], ["S", "8f", 0.1924, 0.0621, 0.5779]], "relaxed_in": "PBE+D3", "starting_structure": "a measured one from the Crystallography Open Database", "before_relaxation": {"space_group": "C2/c", "cell": {"a": 12.322, "b": 8.046, "c": 23.574, "beta": 100.62}, "sites": [["Rb", "8f", 0.0935, 0.0725, 0.1861], ["Rb", "8f", 0.1882, 0.4802, 0.5482], ["Ge", "4e", 0, 0.5259, 0.25], ["P", "8f", 0.0905, 0.2996, 0.8719], ["P", "8f", 0.146, 0.4361, 0.3837], ["S", "8f", 0.0431, 0.303, 0.4194], ["S", "8f", 0.0674, 0.343, 0.6817], ["S", "8f", 0.0683, 0.2154, 0.9465], ["S", "8f", 0.1393, 0.3682, 0.2941], ["S", "8f", 0.1826, 0.1726, 0.8266], ["S", "8f", 0.1983, 0.0642, 0.5784]]}}, "measured": ["Measured at an unlisted temperature: a = 12.322 Å, b = 8.046 Å, c = 23.574 Å and β = 100.62° (Morris et al., Journal of the American Chemical Society, 2012; COD 4119039). The relaxed volume is 2.1% smaller. In the measured cell, the relaxed fractional coordinates put every atom within 0.09 Å of its measured place."], "notes_on_the_results": {"notes": ["Relaxed Rb₄Ge(P₂S₆)₂: space group C2/c, 42 atoms in the primitive cell, 26.77 Å³ per atom, 2.73 g/cm³", "Neighbours: Rb1 has 9 S at 3.24 to 3.84 Å [1 more S at 4.17 Å]. Rb2 has 10 S at 3.40 to 3.92 Å. Ge has 4 S (2 at 2.24 and 2 at 2.26 Å) [GeS₄ tetrahedron, angles 103 to 125°]. P1 and P2 have 3 S at 1.97 to 2.19 Å and 1 P at 2.26 Å. S1 and S5 have 1 P at 1.98 to 2.00 Å and 4 Rb at 3.29 to 3.92 Å. S2 has 1 P at 2.17 Å, 1 Ge at 2.24 Å (P–S–Ge 94°) and 2 Rb at 3.35 and 3.81 Å. S3 and S6 have 1 P at 1.97 to 1.98 Å and 3 Rb at 3.24 to 3.80 Å. S4 has 1 P at 2.19 Å, 1 Ge at 2.26 Å (P–S–Ge 101°) and 3 Rb (1 at 3.39, 1 at 3.57 and 1 at 3.78 Å). The shortest Rb–P distance is 3.81 Å.", "Formation energy: −0.716 eV per atom, from bcc Rb (space group Im-3m), Ge (space group Fd-3m), black P (space group Cmce; measured enthalpies usually start from red P or else from white P, which lies higher) and orthorhombic S₈ (space group Fddd).", "Magnetism: no moments survive from a start with parallel spins.", "Band gap (PBE+D3): 2.00 eV, indirect, from a point near k = (0.47, 0, −0.47) to a point near k = (0, 0.08, 0). At their nearest, the two edges' k-points lie 0.27 Å⁻¹ apart. The least direct gap is 2.02 eV, at Γ. Here k is in the reciprocal axes of the conventional cell."]}, "run_times": {"this_calculation": ["The learned potential PET-MAD, first guess at the structure, which DFT may not use (42 atoms): 11 s on 4 vCPUs (Intel Xeon).", "PBE+D3 single point, 2 runs (42 atoms): 18 s (36 k-points) and 52 s (9 k-points, spin-polarised) on 16 vCPUs.", "PBE+D3 relaxation (42 atoms, 9 k-points, 8 steps): 19 s on 16 vCPUs (AMD EPYC).", "PBE+D3 single point with band energies, 2 runs (42 atoms, 12 k-points): 9 s (bands at 15 k-points) and 23 s (bands at 37 k-points) on 16 vCPUs (AMD EPYC).", "s-dftd3, D3 dispersion energies at several volumes (42 atoms): 1 s on 4 vCPUs (Intel Xeon).", "Together these used 33 vCPU-minutes."]}}